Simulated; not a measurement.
{"formula": "BiRuF6", "space_group": "R-3", "property": "dielectric response", "method": {"name": "r²SCAN finite displacements for the vibrations and the Born charges, by forces and Berry phases, and HSE06 perturbation theory for the electronic permittivity, at 0 K, in its magnetic order", "program": "dft", "known_error": "In our tests of this method on magnetic insulators in which HSE06 gave a value, most of them with a U, the electronic permittivity was typically 5% from the measured one (12 crystals, whose mean errors reached 10%), and the static one typically 7% (15, many measured at room temperature, whose mean errors reached 21%), but no tested crystal had a moment on a 4d or 5d metal."}, "notes": ["Perturbation theory here doesn't take r²SCAN with spin, so the electronic permittivity is HSE06's, on the same structure.", "The indices and the reflectance, at normal incidence, hold well below the gap and above the vibrations, and the polarisability is by Clausius and Mossotti's relation. A single permittivity is a mean over directions, and the single index and the reflectance follow from the mean electronic permittivity. The principal indices are listed lowest first, and the birefringence is their spread.", "Tensors have x along a and y in the plane of a and b, and a Born tensor is that of the atom at its site's listed position, with a row for each direction of the field.", "The listed frequencies are harmonic, at Γ and transverse, with each degenerate set given once. Stability away from Γ wasn't calculated.", "The remaining notes are on the crystal's structure and ground state.", "The ground state's two gaps alone don't show whether spin–orbit coupling has inverted the bands.", "With spin–orbit coupling a gap in r²SCAN is usually too narrow, unless the bands are inverted, so it needn't be nearer the real one than the gap without.", "The magnetic orders were compared without spin–orbit coupling, which is strong on Ru, and can change which is lowest.", "r²SCAN can choose the wrong magnetic order, or give one to a crystal that really has none."], "caution": "Some of these results are doubtful; see the notes after them.", "values": {"static_permittivity": 9.22, "electronic_permittivity": 2.92, "ionic_permittivity": 6.3, "refractive_index": 1.71, "principal_refractive_indices": [1.692, 1.692, 1.738], "birefringence": 0.046, "reflectance_below_the_gap": 0.068, "electronic_polarisability_Å3_per_formula_unit": 11.2, "static_permittivity_tensor": [[8.85, 0, 0], [0, 8.85, 0], [0, 0, 9.95]], "electronic_permittivity_tensor": [[2.86, 0, 0], [0, 2.86, 0], [0, 0, 3.02]], "born_charges_e": [{"site": "Bi", "mean": 4.6, "tensor": [[4.48, -0.57, 0], [0.57, 4.48, 0], [0, 0, 4.84]]}, {"site": "Ru", "mean": 3.23, "tensor": [[2.97, 0.81, 0], [-0.81, 2.97, 0], [0, 0, 3.75]]}, {"site": "F", "mean": -1.3, "tensor": [[-0.54, 0, 0.01], [0.08, -1.94, -1.23], [0.07, -1.19, -1.43]]}], "infrared_active_frequencies_cm-1": [112, 121, 166, 210, 261, 265, 437, 437], "permittivity_that_each_adds": [1.62, 0.92, 0.39, 0.02, 0.75, 0.98, 0.61, 1.0], "other_optical_frequencies_cm-1": [118, 195, 244, 253, 354, 557], "highest_polar_longitudinal_frequency_cm-1": 584}, "structure": {"cell": {"a": 5.303, "c": 14.885}, "sites": [["Bi", "3a", 0, 0, 0], ["Ru", "3b", 0, 0, 0.5], ["F", "18f", -0.0047, 0.3025, 0.5788]], "relaxed_in": "r²SCAN", "starting_structure": "a calculated one, made by putting other elements into a structure from the Materials Project or the Crystallography Open Database and relaxing it with the learned potential PET-OMat"}, "ground_state": {"method": "r²SCAN", "program": "dft", "energy_above_hull_meV_per_atom": 69, "magnetic_order": "antiferromagnetic", "kind_of_order_is_decided_in_this_method": false}, "notes_on_the_results": {"notes": ["Of the 6.30 that the ions add to the mean permittivity, 1.62 comes from the vibration at 112 cm⁻¹ (kinetic energy 52% F, 35% Bi and 14% Ru), 1.00 from that at 437 cm⁻¹ (61% F and 39% Ru) and 0.98 from that at 265 cm⁻¹ (90% F). The polar vibrations' mean frequency, weighted by what each adds and taken over inverse squares, is 162 cm⁻¹.", "The lowest optical vibration's kinetic energy is 52% F, 35% Bi and 14% Ru, and the highest one's 100% F.", "Spin–orbit coupling more than halves the gap in r²SCAN, so these values, which leave it out, may be far off.", "Where the gap without exact exchange is narrow or closed, as it is here, HSE06's electronic permittivity can be far off.", "The structure's symmetry forbids piezoelectricity.", "A comparison in PBEsol, with a U of 3.5 eV on Ru, on the crystal relaxed again, gave no result. The electrons, or their response, did not reach self-consistency. That relaxation, and any run in PBEsol with phonons or Berry phases, count in this record's times, but not in its values.", "The remaining notes are on the crystal's structure and ground state.", "The magnetic order is undecided, since the lowest states are too close to rank with confidence.", "The gap depends on the order: in r²SCAN and on the same k-points, another state, with a net moment of 1.0 μB per formula unit, has a gap that is 0.15 eV narrower.", "Without a U, the gap in r²SCAN of a compound with moments on an open d shell can be several times too narrow."]}, "run_times": {"this_property": ["r²SCAN finite-difference Γ-point phonons with their ground state (16 atoms, 108 k-points, spin-polarised): 4.7 min on 16 vCPUs (Intel Xeon).", "r²SCAN single point with Berry-phase polarisation, 9 runs (16 atoms, 7×7×7 k-mesh, spin-polarised): 7 s to 3.1 min each on 16 vCPUs, summing to 12 min.", "HSE06 single point (16 atoms, 32 k-points, spin-polarised): 32 s on 16 vCPUs (Intel Xeon).", "HSE06 DFPT permittivity and Born charges with their ground state (16 atoms, 32 k-points, further k-points of its own for the field's response, spin-polarised): 84 s on 32 vCPUs (AMD EPYC).", "PBEsol+U single point, 4 runs (16 atoms, spin-polarised): from 7 s (25 k-points, light settings) to 8 s (49 k-points) on 4 vCPUs (AMD EPYC), summing to 30 s.", "PBEsol+U single point (16 atoms, 196 k-points, spin-polarised): 9 s on 16 vCPUs (AMD EPYC).", "PBEsol+U search for the lowest filling of the orbitals, 2 runs (16 atoms, 16 k-points, spin-polarised, light settings): 4 to 36 s each on 4 vCPUs (AMD EPYC).", "PBEsol+U relaxation (16 atoms, 49 k-points, spin-polarised, 6 steps): 12 s on 16 vCPUs (AMD EPYC).", "PBEsol+U single point with band energies, 2 runs (16 atoms, 196 k-points, spin-polarised): 8 s (bands at 7 k-points) and 12 s (bands at 47 k-points) on 16 vCPUs (AMD EPYC).", "PBEsol+U DFPT Γ-point phonons, permittivity and Born charges with their ground state, with its SCF unconverged, 2 runs (16 atoms, 64 k-points, spin-polarised): 21 to 60 min each on 16 vCPUs (AMD EPYC).", "Together these used 27 vCPU-hours."]}}